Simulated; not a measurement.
{"formula": "Ru2Al3", "space_group": "I4/mmm", "property": "phonon spectrum", "method": {"name": "harmonic phonons by finite displacements in r²SCAN", "program": "The DFT code for the forces and phonopy 4.13 for the interpolation, with our own scripts for the force constants and sums", "known_error": "In our tests on crystals that r²SCAN makes metals without moments, the entropy at 298 K was typically 2% from the measured one and at worst 13% too low (13 crystals), the highest optical frequency at Γ, without any longitudinal shift, typically 4% and at worst 14% (14), and the zone's boundary wasn't tested."}, "notes": ["The force constants are from frozen waves at 10 distinct wavevectors, on a superlattice that is at least 8 Å across.", "The electrons are smeared by 0.15 eV, which weakens any anomaly that comes from the Fermi surface.", "On a superlattice under 10 Å across the displacements may be off by 5% or more, since it has few of the long waves on which they rest.", "The sums over the modes are given whether or not the crystal survives to each temperature, and leave out anharmonicity, thermal expansion and the electrons' part.", "The k-points can move a metal's low modes far: in our tests a denser mesh raised one by half in one metal, and made a large imaginary one real in another.", "An instability that the Fermi surface causes between the calculated wavevectors could be missed, as could a weak one to a uniform strain.", "The Debye temperature is that of a Debye spectrum with the same mean frequency, and can lie far from the usual one, which rests on the sound waves.", "The dispersion's lines are in the reciprocal axes of the conventional cell, and run from Γ up to the wave that doubles the primitive cell. A point with * is interpolated, which is least sure for the lowest branches, and can make a real mode imaginary. On a superlattice under 10 Å across, a low mode with * can be off by half or more, as one was in our test of HfVGe.", "Wavevectors q are in the reciprocal axes of the conventional cell."], "values": {"has_imaginary_modes": false, "highest_frequency_cm-1": 432, "optical_frequencies_at_gamma_cm-1": [149, 149, 185, 266, 266, 270, 296, 296, 364, 364, 403, 413], "frequencies_at_zone_boundary_cm-1": {"q = (0, 0, 1)": [85, 85, 107, 107, 119, 158, 275, 275, 290, 290, 326, 349, 365, 365, 432], "q = (1/2, 0, 1/2)": [129, 133, 171, 173, 194, 199, 256, 267, 295, 297, 313, 315, 342, 417, 422], "q = (1/2, 1/2, 0)": [131, 162, 162, 184, 192, 212, 279, 287, 304, 313, 320, 336, 371, 398, 402]}, "dispersion_cm-1": {"(ζ, 0, 0)": {"ζ = 0": [0, 0, 0, 149, 149, 185, 266, 266, 271, 296, 296, 364, 364, 403, 413], "ζ = 1/4*": [108, 115, 140, 166, 167, 170, 258, 261, 284, 302, 311, 348, 358, 403, 410], "ζ = 1/2": [130, 133, 171, 173, 194, 200, 256, 264, 295, 302, 313, 315, 340, 419, 420], "ζ = 3/4*": [92, 129, 131, 148, 180, 191, 268, 276, 296, 299, 303, 335, 350, 402, 416], "ζ = 1": [85, 85, 107, 107, 119, 158, 275, 275, 290, 290, 326, 349, 365, 365, 432]}, "(ζ, ζ, 0)": {"ζ = 0": [0, 0, 0, 149, 149, 185, 266, 266, 271, 296, 296, 364, 364, 403, 413], "ζ = 1/8*": [76, 77, 130, 161, 161, 168, 261, 268, 273, 298, 313, 353, 369, 400, 404], "ζ = 1/4": [123, 135, 151, 185, 197, 211, 247, 276, 280, 304, 321, 326, 382, 392, 401], "ζ = 3/8*": [134, 148, 178, 205, 205, 208, 256, 284, 298, 302, 314, 336, 379, 393, 401], "ζ = 1/2": [131, 162, 162, 184, 192, 212, 279, 287, 304, 313, 320, 336, 371, 398, 402]}, "(0, 0, ζ)": {"ζ = 0": [0, 0, 0, 149, 149, 185, 266, 266, 271, 296, 296, 364, 364, 403, 413], "ζ = 1/4*": [25, 25, 38, 145, 145, 183, 267, 267, 277, 295, 295, 364, 364, 393, 420], "ζ = 1/2": [49, 49, 74, 134, 134, 177, 270, 270, 293, 294, 294, 365, 365, 377, 427], "ζ = 3/4*": [71, 71, 104, 119, 119, 166, 274, 274, 291, 291, 313, 361, 365, 365, 431], "ζ = 1": [85, 85, 107, 107, 119, 158, 275, 275, 290, 290, 326, 349, 365, 365, 432]}}, "density_of_states": {"bin_width_cm-1": 25, "percent_of_modes": [0, 0, 1, 2, 3, 9, 9, 10, 6, 0, 10, 16, 8, 6, 6, 5, 9, 0]}, "mean_frequency_cm-1": 261, "mean_frequency_by_element_cm-1": {"Ru": 188, "Al": 310}, "debye_temperature_of_the_mean_frequency_K": 500, "widest_gap_cm-1": 23, "branch_groups": [{"branches": 6, "range_cm-1": [0, 219], "kinetic_energy_percent": {"Ru": 83, "Al": 17}}, {"branches": 9, "range_cm-1": [242, 432], "kinetic_energy_percent": {"Al": 89, "Ru": 11}}], "zero_point_energy_meV_per_atom": 48.5, "vibrational_free_energy_meV_per_atom": {"50 K": 48, "100 K": 47, "200 K": 37, "298 K": 18, "600 K": -82, "1000 K": -271}, "vibrational_entropy_J_per_K_mol_atoms": {"50 K": 0.8, "100 K": 4.8, "200 K": 14.8, "298 K": 22.8, "600 K": 39.0, "1000 K": 51.4}, "isochoric_heat_capacity_J_per_K_mol_atoms": {"50 K": 2.6, "100 K": 9.7, "200 K": 18.5, "298 K": 21.6, "600 K": 24.1, "1000 K": 24.6}, "isochoric_specific_heat_at_298_K_J_per_g_K": 0.382, "mean_on_site_force_constant_N_per_m": {"Ru": 235, "Al": 161}, "rms_displacement_along_one_axis_at_298_K_Å": {"Ru": 0.056, "Al": 0.067}, "rms_displacement_along_one_axis_at_0_K_Å": {"Ru": 0.032, "Al": 0.047}, "rms_displacement_by_axis_at_298_K_Å": {"Ru": {"c": 0.062, "perpendicular to c": 0.053}, "Al": {"c": 0.066, "perpendicular to c": 0.068}}}, "structure": {"cell": {"a": 3.077, "c": 14.282}, "sites": [["Ru", "4e", 0, 0, 0.3942], ["Al", "2a", 0, 0, 0], ["Al", "4e", 0, 0, 0.1939]], "relaxed_in": "r²SCAN", "starting_structure": "a calculated one from the Materials Project"}, "ground_state": {"method": "r²SCAN", "program": "dft", "energy_above_hull_meV_per_atom": 0, "magnetic_order": "none"}, "notes_on_the_results": {"notes": ["The zone's boundary is listed only where a wave doubles the cell. The softest mode there has 77% of its kinetic energy on Ru and 23% on Al, and moves the atoms mostly perpendicular to c."]}, "run_times": {"this_property": ["r²SCAN single point (5 atoms, 1,600 k-points): 12 s on 4 vCPUs (AMD EPYC).", "r²SCAN single point, 37 runs: from 8 s (5 atoms, 1,600 k-points) to 99 s (20 atoms, 400 k-points) on 16 vCPUs, summing to 29 min.", "phonopy, phonon spectrum and thermal properties from given force constants (5 atoms): 2 s on 4 vCPUs (AMD EPYC).", "phonopy, phonon density of states from given force constants (5 atoms): 2 s on 4 vCPUs (AMD EPYC).", "phonopy, phonon dispersion from given force constants (5 atoms): 2 s on 4 vCPUs (AMD EPYC).", "Together these used 7.9 vCPU-hours."]}}